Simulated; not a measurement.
{"formula": "Mo2As3", "space_group": "C2/m", "property": "surface energy and work function", "of": {"face": "(2 0 -1)", "terminations": ["half a plane of As, with As at 1.38 Å and Mo at 1.47 Å beneath it as cut", "half a plane of As, with As at 0.46 Å and Mo at 0.58 Å beneath it as cut"]}, "method": {"name": "r²SCAN on a slab", "program": "dft", "known_error": "In our r²SCAN tests, work functions were 0.2 eV too low on average and up to 0.7 (37 faces of 16 crystals), and five elements' mean surface energies within 21% of measurement; compounds' are untested."}, "notes": ["The surface stress is rough: in our test on one face of a metal, it went from 0.8 to 1.9 N/m with the mesh and the thickness.", "The cut leaves half of one plane on each side, and a face that ends in a whole plane can have very different values.", "The cut breaks 19.0 Mo–As (2.52 to 2.60 Å) and 3.8 Mo–Mo (3.28 Å) bonds per nm², for the two new faces together.", "The slab's two sides differ, so its energy and stress are their means, and any pair of numbers is in the order of the terminations.", "The slab is bare and stoichiometric. A learned potential (PET-OMat) chose its cut and starting positions, from which r²SCAN relaxed it, with its middle held. A reconstruction may have been missed, and no other thickness was tried."], "caution": "Some of these results are doubtful; see the notes after them.", "values": {"mean_surface_energy_J_per_m2": 1.49, "work_function_eV": [5.15, 4.6], "mean_tensile_surface_stress_averaged_over_directions_N_per_m": 1.9, "outer_atoms_move_out_from_slab_middle_A": [{"As": -0.09}, {"As": 0.19}]}, "structure": {"cell": {"a": 13.416, "b": 3.273, "c": 9.668, "beta": 124.75}, "sites": [["Mo", "4i", 0.1493, 0, 0.3657], ["Mo", "4i", 0.2517, 0, 0.128], ["As", "4i", 0.0869, 0, 0.8151], ["As", "4i", 0.3709, 0, 0.4532], ["As", "4i", 0.3953, 0, 0.8709]], "relaxed_in": "r²SCAN", "starting_structure": "a calculated one from the Materials Project", "slab": {"atoms": 40, "thickness_A": 13.3, "surface_cell": {"a": 6.55, "b": 8.2, "gamma": 78.5}}}, "ground_state": {"method": "r²SCAN", "program": "dft", "energy_above_hull_meV_per_atom": 0, "magnetic_order": "none"}, "notes_on_the_results": {"notes": ["Relaxing forms new Mo–As bonds of 2.50 Å in place of severed ones.", "It moves As atoms by up to 1.9 Å, so the values are of a face that has rearranged, and may no longer end as it was cut.", "Another cut of this face gives 1.44 J/m², as the mean of its two sides."]}, "run_times": {"this_property": ["The learned potential PET-OMat, first guess at the structure, which DFT may not use (10 atoms): 8 s on 4 vCPUs (AMD EPYC).", "The learned potential PET-OMat, screening and relaxations of candidate slabs, 3 runs (at most 112 atoms): from 36 s (1 face) to 3.7 min (15 faces) on 16 vCPUs, summing to 5.3 min.", "r²SCAN relaxation in a fixed cell (30 atoms, 44 k-points, cell with vacuum, 6 steps): 2.0 min on 4 vCPUs (AMD EPYC 9R45).", "r²SCAN relaxation in a fixed cell, 3 runs (cell with vacuum): from 38 s (20 atoms, 66 k-points, 6 steps) to 2.4 min (40 atoms, 30 k-points, 7 steps) on 16 vCPUs (Intel Xeon), summing to 4.5 min.", "r²SCAN single point, 3 runs: from 2.4 min (30 atoms, 102 k-points, cell with vacuum) to 4.2 min (10 atoms, 1,224 k-points) on 4 vCPUs (Intel Xeon), summing to 10 min.", "r²SCAN single point, 5 runs: from 44 s (10 atoms, 1,190 k-points) to 4.4 min (40 atoms, 63 k-points, cell with vacuum) on 16 vCPUs (Intel Xeon), summing to 8.0 min.", "Together these used 5.6 vCPU-hours.", "These runs were for 4 cuts of its faces together."]}}